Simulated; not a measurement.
{"step": "WOF4* + SiCl3* → WOF3* + SiCl3F*", "face": "tetragonal WSi₂(112)", "about": "Part of a network of reactions for the thermal atomic layer deposition of WSi2 on itself. The slab was cut from the crystal at rev-vdW-DF2's lattice (a = 3.226, c = 7.858 Å), and is 8.4 Å thick, with its lowest 57% of atoms held and Si outermost. In rev-vdW-DF2 it had the lowest surface energy of 19 endings of 9 low-index faces that aren't polar, each in its smallest cell, at chemical potentials midway between those of the film's equilibria with its two neighbouring solids. In rev-vdW-DF2's tests of this slab with Cl, CO and an adatom, a finer k-mesh than the energies' moved an energy of adsorption by up to 0.005 eV (0.3%), a wider cell (where the site was the same) by 0.04 eV (2.4%), and more held layers by 0.09 eV (5.5%), where the percentages are of those energies' mean size. Its outer atoms shift off their symmetric places, in patterns that lie within 0.02 eV a cell of one another. The film is taken to be this form of the crystal, though it may grow in another, or be amorphous.", "method": "Plane-wave PAW DFT in our DFT code. rev-vdW-DF2 made the structures and vibrations, from starts that learned potentials proposed, and r²SCAN+rVV10, optB88-vdW and RPBE are single points on those structures. optB88-vdW is close kin to rev-vdW-DF2, so their agreement shows little, and RPBE has no dispersion, so it binds large fragments too weakly. A star marks what is adsorbed. Each fragment is alone in its cell on a clean face, where a film that grows is crowded and rough. Energies are electronic, with no zero-point energy unless they say so. The slab is W32Si80, with its lowest 64 atoms held, in a cell of 1.66 nm² by 27.5 Å, with a dipole correction. Its k-mesh is 2×2 shifted for structures and 3×3 shifted for energies, which are extrapolated from a Gaussian smearing of 0.2 eV. Each energy had a search for lower electronic states. rev-vdW-DF2's also tested for a magnet, and the other methods have spin only where it found one. Wavenumbers are with the slab held still, so by the reduced mass the stretch of a bond to one of its atoms is too low, by up to about half where that atom is much the lighter. Reactants and products are each at their lowest found, and apart, from runs that aren't among those timed here. For a metal complex that any cycle doses, a whole silane, H2, O2, O3 and N2O, that is only among the forms in which it lands from the gas. Atoms count as bonded within 1.22 times the sum of their covalent radii plus 0.1 Å, and hollows of different stacking aren't told apart.", "search": "The learned potential PET-MAD began 18 scans and 40 guesses with the bonds half made, and refined the lowest, which it also tried at 24 other places. Another learned potential climbed from 32 copies of the lowest tops. DFT tried 4 of the lowest paths, and a lower one may exist. Moves between sites and conformers are taken to be faster than the step. One calculator jumped between all these structures, which is the likely cause of any warning on its trajectory's energy.", "known_errors": ["Against 15 barriers of small molecules on Ru, Rh, Ir and NiAl, derived from measurements (three are those of functionals that match molecular beams, one of them RPBE), the mean absolute error was 0.41 eV (46% of the mean size) in rev-vdW-DF2, 0.50 (55%) in r²SCAN+rVV10, 0.35 (39%) in optB88-vdW and 0.16 (18%) in RPBE. On average rev-vdW-DF2 put the 7 from the gas 0.56 eV (77%) too low, the 5 splittings on the surface 0.29 eV (31%) too low and the 3 recombinations 0.28 eV (22%) too high. In rev-vdW-DF2, 29 differences between them of over 0.2 eV (0.87 on average) were 58% off, and 86% had the right sign. So rev-vdW-DF2 missed our pass mark (0.2 eV and 25%, with differences under 50% off and 85% right in sign). RPBE met it. Trends between faces are barely tested. No measured case had a halogen, a precursor or a large ligand, or was on Mo or a silicide.", "In all 26 whole reactions that were checked against tabulated enthalpies (of metal halides, carbonyls and RuO₄), all four methods put the way from the gaseous precursor to the film too far uphill, by a mean 1.6 to 1.9 eV a molecule (47% to 57% of the mean size). Their spread doesn't show this error, and how it's shared among the steps is unknown.", "A random 162 steps were searched again on PET-MAD alone, about three times as hard and from another seed. In rev-vdW-DF2 its top was over 0.1 eV lower (about 14% of a typical barrier) in 24, and that much higher in 11. Only 10 of the lower ones were converged saddles that lead to the products, and those were at most 0.5 eV lower.", "As a test of the program alone, VASP made r²SCAN+rVV10 single points on the same structures for 1099 steps of smaller fragments without spin. Its barriers differed from our DFT code's by a mean 0.004 eV (0.6% of their mean size), and by at most 0.03."], "outcome": "The top is a saddle that was converged on DFT's forces, with a negative curvature along its mode. DFT relaxations from its two sides gave the structures before and after it. Those could stop at 0.05 eV/Å, so either may be a shelf and no true minimum.", "top_above_the_reactants_eV": {"rev-vdW-DF2": 0.81, "r²SCAN+rVV10": 0.79, "optB88-vdW": 0.78, "RPBE": 1.33, "range": "0.55 eV, 59% of their mean size (0.03 eV without RPBE)"}, "reaction_energy_eV": {"rev-vdW-DF2": -1.12, "r²SCAN+rVV10": -1.4, "optB88-vdW": -1.06, "RPBE": -0.62, "range": "0.78 eV, 74% of their mean size (0.34 eV without RPBE)", "signs": "agree"}, "rates": {"about": "By transition-state theory, at kT/h over the highest in free energy of the top and the two sides, with no tunnelling, diffusion or count of equivalent paths. Where two fragments meet, a constant is per site, and is to be multiplied by both coverages. The adsorbate's atoms vibrate harmonically on a rigid slab, with imaginary modes and those under 50 cm⁻¹ raised to that, which understates the entropy of what is loosely bound.", "°C": [200, 300, 400], "forward": {"rev-vdW-DF2_zero_point_change_to_the_top_eV": -0.03, "rev-vdW-DF2_prefactor_over_the_top_at_300_°C_per_s": "1.1e+12", "log10_rate_constant_per_s": {"rev-vdW-DF2": [3.7, 5.2, 6.2], "r²SCAN+rVV10": [3.9, 5.3, 6.3], "optB88-vdW": [4.0, 5.4, 6.4], "RPBE": [-1.8, 0.6, 2.3], "range": [5.8, 4.8, 4.1], "range_without_RPBE": [0.3, 0.2, 0.2]}}, "backward": {"rev-vdW-DF2_zero_point_change_to_the_top_eV": -0.05, "rev-vdW-DF2_prefactor_over_the_top_at_300_°C_per_s": "6.1e+12", "log10_rate_constant_per_s": {"rev-vdW-DF2": [-7.4, -3.8, -1.3], "r²SCAN+rVV10": [-10.1, -6.1, -3.2], "optB88-vdW": [-6.4, -3.0, -0.6], "RPBE": [-7.6, -4.0, -1.4], "range": [3.7, 3.1, 2.6], "range_without_RPBE": [3.7, 3.1, 2.6]}}}, "in_rev-vdW-DF2": {"apart": {"WOF4*": "W to 1 Si", "SiCl3*": "Si to 1 Si", "WOF3*": "W to 2 Si and 1 W; F to 1 Si; O to 1 Si", "SiCl3F*": "no bond to the slab"}, "along_the_path": {"before": {"eV_against_the_top_on_the_structures_mesh": -0.78, "parting_W1–F2_Å": 1.87, "forming_F2–Si8_Å": 4.03, "bonded": "W to 1 Si; Si to 1 Si"}, "top": {"eV_against_the_top_on_the_structures_mesh": 0.0, "parting_W1–F2_Å": 2.22, "forming_F2–Si8_Å": 1.93, "bonded": "W to 1 Si; Si to 1 Si"}, "after": {"eV_against_the_top_on_the_structures_mesh": -1.13, "parting_W1–F2_Å": 4.23, "forming_F2–Si8_Å": 1.61, "bonded": "W to 1 Si; Si to 1 Si; Cl to 1 Si"}}, "at_the_top": {"bonds_to_the_slab_Å": {"W1–Si(s)": [2.67], "Si8–Si(s)": [2.36]}, "own_bonds_Å": {"W1–F2": 2.22, "W1–F3": 1.89, "W1–F4": 1.88, "W1–F5": 1.93, "W1–O6": 1.7, "F2–Si8": 1.93, "Cl7–Si8": 2.07, "Si8–Cl9": 2.06, "Si8–Cl10": 2.31}, "bader_charge_e": -0.79, "bader_charges_e": {"W1": 2.66, "F2": -0.82, "F3": -0.65, "F4": -0.6, "F5": -0.66, "O6": -0.75, "Cl7": -0.71, "Si8": 2.13, "Cl9": -0.71, "Cl10": -0.67}, "work_function_eV": {"clean": 4.64, "with_it": 5.76}, "largest_move_of_a_slab_atom_Å": 0.4, "wavenumbers_cm-1": "85i 18 19 28 39 47 68 69 91 100 108 140 145 157 176 214 228 244 268 277 293 308 341 365 515 535 569 595 641 999", "structure_Å": "W1 0.00 0.00 2.62; F2 0.90 -1.94 2.04; F3 1.85 0.31 2.36; F4 0.04 1.81 3.10; F5 -1.84 0.49 2.32; O6 -0.35 -0.89 4.02; Cl7 0.20 -4.40 3.20; Si8 1.90 -3.55 2.39; Cl9 3.13 -2.57 3.71; Cl10 3.11 -5.52 2.40; Si(s) -0.70 -0.52 0.10; Si(s) 2.29 -3.52 0.07"}}, "notes": ["WOF4* is taken as it lands from the gas, with no full bond from its W to the slab. A form with one may be much lower, and may be the one in which it lands on another face.", "SiCl3F* is taken as it lands from the gas, with no full bond from its Si to the slab. A form with one may be much lower, and may be the one in which it lands on another face.", "Whatever has over nine atoms other than H is in a wider cell than the rest. Each energy is taken against its own cell's clean slab.", "Past the top further bonds part, to give WOF3* + SiCl2F* + Cl*, so the path doesn't end at the equation's products, and any backward rate follows only from detailed balance."], "run_times": ["a search for a fragment's poses with the learned potential PET-MAD (118 atoms): 802 s on 16 vCPUs (AMD EPYC).", "a search for a step's saddles with the learned potential PET-MAD (122 atoms): 2,611 s on 16 vCPUs (AMD EPYC).", "rev-vdW-DF2 search for a saddle and its ends in our DFT code, with the learned potential PET-MAD choosing the steps, 2 runs (122 atoms): 3,596 to 4,106 s each on 16 vCPUs (AMD EPYC).", "rev-vdW-DF2 relaxation of a slab in our DFT code (112 atoms): 51 s on 16 vCPUs (AMD EPYC).", "rev-vdW-DF2 single point on a slab in our DFT code, with a search for lower electronic states, 3 runs (112 to 122 atoms): 35 to 588 s each on 16 vCPUs (AMD EPYC).", "r²SCAN+rVV10 single point on a slab in our DFT code, with a search for lower electronic states, 2 runs (112 to 122 atoms): 165 to 237 s each on 16 vCPUs (AMD EPYC).", "optB88-vdW single point on a slab in our DFT code, with a search for lower electronic states, 2 runs (112 to 122 atoms): 110 to 125 s each on 16 vCPUs (AMD EPYC).", "RPBE single point on a slab in our DFT code, with a search for lower electronic states, 2 runs (112 to 122 atoms): 62 to 71 s each on 16 vCPUs (AMD EPYC).", "searches for saddles and their ends with a learned potential, and not DFT (122 atoms): 37 s on one shared H100.", "rev-vdW-DF2 force constants of an adsorbate by finite differences in our DFT code, 2 runs (122 atoms): 735 to 829 s each on 16 vCPUs (AMD EPYC, Intel Xeon)."]}